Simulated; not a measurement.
{"formula": "SrLa2SnO6", "space_group": "R-3", "property": "refractive index and optical absorption", "method": {"name": "r²SCAN by independent particles, moved to HSE06's gap, without excitons, local fields, phonons or spin–orbit coupling", "program": "dft", "known_error": "In our tests on 54 crystals with direct gaps over 1.2 eV, it missed the refractive index measured below the gap by 3% on average, while Abbe numbers were about a quarter too high, and absorption near the edge was often only half the measured."}, "notes": ["r²SCAN misplaces the f levels of La, so the transitions from or to them are unreliable.", "The remaining notes are on the crystal's structure and ground state.", "The gap in r²SCAN is typically 20 to 30% too narrow, by our tests."], "values": {"refractive_index_at_long_wavelengths": 1.95, "electronic_permittivity": 3.81, "refractive_index_at_589_nm": 1.99, "refractive_index_at_589_nm_by_polarisation": {"across c": 2.01, "along c": 1.95}, "birefringence_at_long_wavelengths": 0.057, "birefringence_at_589_nm": 0.06, "abbe_number": 38, "onset_of_direct_absorption_at_1_per_μm_eV": 5.86, "onset_above_band_gap_eV": 0.51, "onset_of_direct_absorption_at_10_per_μm_eV": 6.04, "direct_absorption_at_589_nm_per_μm": 0, "efficiency_of_an_ideal_solar_cell_0.5_μm_thick_by_direct_absorption_percent": 0.0}, "structure": {"cell": {"a": 6.122, "c": 14.45}, "sites": [["Sr", "3a", 0, 0, 0], ["La", "6c", 0, 0, 0.2721], ["Sn", "3b", 0, 0, 0.5], ["O", "18f", 0.022, 0.2819, 0.5863]], "relaxed_in": "r²SCAN", "starting_structure": "a calculated one from the Alexandria database"}, "ground_state": {"method": "r²SCAN", "program": "dft", "energy_above_hull_meV_per_atom": 71, "magnetic_order": "none"}, "notes_on_the_results": {"notes": ["Every transition is moved up by 0.92 eV, which makes the least direct gap 5.83 eV, as in HSE06. The band gap in HSE06 is 5.35 eV, and without phonons nothing is absorbed between the two.", "The transition across r²SCAN's least direct gap, at Γ, is allowed: its Kane energy 2|p|²/m is 2.78 eV, as a mean over polarisations (0.00 across c and 8.3 along c).", "Some polarisation reaches 1 per μm at 5.83 eV, and at 5.94 eV all of them do, a spread of 0.11 eV. By axis, it is first reached at 5.94 eV across c and 5.83 eV along c.", "Up to 13 eV, the mean ε₂, smoothed by 0.1 eV, has peaks of 5.6 at 8.3 eV and 4.8 at 9.7 eV.", "The onsets share the error of HSE06's gap. In our tests on crystals other than halides to which it gave 4 to 6 eV, HSE06 missed 14 measured band gaps by 0.4 eV on average, nearly always too narrow, and 28 edges of absorption by as much, either way."]}, "run_times": {"this_property": ["HSE06 single point with band energies (10 atoms, 50 k-points, bands at 3 k-points): 20 s on 16 vCPUs (AMD EPYC).", "r²SCAN single point with independent-particle optics (10 atoms, 5×5×5 k-mesh, 103 bands, k·p interpolation between the k-points): 61 s on 4 vCPUs (Intel Xeon).", "r²SCAN single point with independent-particle optics (10 atoms, 5×5×5 k-mesh, 1 k-point for the optics, 50 empty bands): 11 s on 4 vCPUs (AMD EPYC).", "Together these used 10 vCPU-minutes."]}}